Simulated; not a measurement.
{"formula": "Na3Cu(CO3)(PO4)", "space_group": "P2_1/m", "property": "orbital make-up of the electronic states", "method": {"name": "r²SCAN+U (U = 3 eV on Cu), with Löwdin's projections of the states", "program": "our DFT code", "known_error": "In our tests on eleven compounds of Cr to Ni, VASP's U, which acts on other orbitals than our DFT code's, gave the d states 1 to 9 points more of the valence edge, in one made the lowest empty state another band's, and moved the d states' centre up by up to 0.4 eV and the anion's p down by up to 0.6 in the five where those were compared, while another choice of orbitals often changes a share by 10 to 60% of itself."}, "notes": ["Our DFT code projects the states on free atoms' orbitals, made orthogonal by Löwdin's method, and our own script averages over energy, so counts and shares are approximate.", "A shell's centre is the mean energy of the middle 80% of its filled states, over all its element's atoms, and its marks are the means around their 10% and 90% points. Its count includes its share of the bonds, so a formally empty shell has one too.", "What a shell has below the lowest energy that is counted, as in the 2s bands of N, O and F, is left out, so its count can be short.", "Energies are from the valence-band top, and states are counted down to −12 eV. A shell may have gaps between its marks, so its centre is a mean and needn't be a level. Weight in a distant band can pull a mark far out, and the centre too.", "The U lowers the filled states of the shell that it acts on and raises the empty ones, so these figures depend on its size.", "The shares of the highest filled and the lowest empty state are means over any states that are degenerate with them. Those within 0.3 eV can differ, since a flatter band nearby can outweigh that state.", "The rest of the states lies in shells that aren't named, such as most elements' outer s, or in no orbital, as between the atoms. Most metals' empty p shells aren't projected on, so their neighbours' counts and shares take in part of that weight.", "The remaining notes are on the crystal's structure and ground state.", "In our tests on ten oxides and oxychlorides of divalent Cu, the gap in r²SCAN with a U missed measured ones by 0.4 eV on average, and was from 1.0 too narrow to 0.4 too wide.", "r²SCAN+U can choose the wrong magnetic order, or give one to a crystal that really has none."], "caution": "The crystal's structure or ground state is in some doubt; see the notes after the results.", "structure": {"cell": {"a": 5.124, "b": 6.45, "c": 8.995, "beta": 91.21}, "sites": [["Na", "2e", 0.2237, 0.25, 0.0896], ["Na", "4f", 0.2434, 0.4993, 0.7389], ["Cu", "2e", 0.7727, 0.25, 0.6431], ["C", "2e", 0.7178, 0.25, 0.9404], ["P", "2e", 0.3181, 0.25, 0.4195], ["O", "2e", 0.1845, 0.25, 0.5684], ["O", "2e", 0.4861, 0.25, 0.8864], ["O", "2e", 0.6204, 0.25, 0.4437], ["O", "2e", 0.7628, 0.25, 0.0815], ["O", "2e", 0.9165, 0.25, 0.8523], ["O", "4f", 0.2448, 0.06, 0.3214]], "relaxed_in": "r²SCAN+U (U = 3 eV on Cu)", "starting_structure": "a calculated one from the Materials Project"}, "values": {"filled_shells": {"Cu 3d": {"electrons_per_atom": 9.2, "centre_eV": -3.06, "lower_mark_eV": -5.3, "upper_mark_eV": -1.2}, "C 2p": {"electrons_per_atom": 1.4, "centre_eV": -5.97, "lower_mark_eV": -6.5, "upper_mark_eV": -5.0}, "P 3p": {"electrons_per_atom": 1.1, "centre_eV": -5.02, "lower_mark_eV": -6.1, "upper_mark_eV": -2.6}, "O 2p": {"electrons_per_atom": 5.0, "centre_eV": -2.94, "lower_mark_eV": -6.7, "upper_mark_eV": -0.6}}, "shares_within_0.3_eV_of_the_valence_band_top_percent": {"O 2p": 82, "Cu 3d": 16, "the rest": 2}, "shares_within_0.3_eV_of_the_conduction_band_bottom_percent": {"Cu 3d": 69, "O 2p": 25, "P 3p": 1, "the rest": 5}, "shares_of_the_highest_filled_state_percent": {"O 2p": 72, "Cu 3d": 25, "the rest": 3}, "shares_of_the_lowest_empty_state_percent": {"Cu 3d": 70, "O 2p": 23, "P 3p": 1, "the rest": 5}}, "ground_state": {"method": "r²SCAN+U", "program": "our DFT code", "energy_above_hull_meV_per_atom": 0, "magnetic_order": "antiferromagnetic"}, "notes_on_the_results": {"notes": ["The remaining notes are on the crystal's structure and ground state.", "The electrons with a U may settle in several states, and this is the lowest that a search found in this cell."]}, "run_times": {"this_property": ["Our DFT code, r²SCAN+U single point with density of states (52 atoms, 45 k-points, 385-point k-mesh for the density of states, spin-polarised): 8.4 min on 16 vCPUs (Intel Xeon)."]}}